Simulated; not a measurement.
{"formula": "KSr2Cr2F11", "space_group": "I4/mmm", "property": "effective masses", "method": {"name": "r²SCAN+U without spin–orbit coupling or phonons, as the bare bands' conductivity masses, averaged over each edge's carriers at 300 K", "program": "The DFT code and BoltzTraP2 26.3.1"}, "notes": ["A carrier's mass is the harmonic mean over directions.", "The distance to the next band is the least at one k-point, among the states within 0.1 eV of the edge.", "The moments are held in their order, which a real crystal may have lost at 300 K. Another order, even of nearly the same energy, can halve or double a heavy mass.", "Values are capped at 50 mₑ. A heavier mass is only rough, and the interpolation's noise can make it far too light.", "These masses can depend strongly on the U, and with the same U two codes differed by a quarter in one of our tests. Real carriers in such a crystal may hop as small polarons, which are left out.", "Coordinates of k are in the reciprocal axes of the conventional cell.", "The remaining notes are on the crystal's structure and ground state.", "In our tests on five chlorides and bromides, the gap in r²SCAN with a U was up to 1.5 eV too narrow. We have tested no fluoride, whose gap may be several eV too narrow.", "r²SCAN+U can choose the wrong magnetic order, or give one to a crystal that really has none."], "caution": "Some of these results are doubtful; see the notes after them.", "structure": {"cell": {"a": 5.675, "c": 14.97}, "sites": [["K", "2a", 0, 0, 0], ["Sr", "4d", 0, 0.5, 0.25], ["Cr", "4e", 0, 0, 0.3737], ["F", "2b", 0, 0, 0.5], ["F", "4e", 0, 0, 0.2482], ["F", "16m", 0.2365, 0.2365, 0.364]], "relaxed_in": "r²SCAN+U (U = 1 eV on Cr)", "starting_structure": "a calculated one, made by putting other elements into a structure from the Materials Project or the Crystallography Open Database and relaxing it with the learned potential PET-OMat"}, "values": {"electron_mass_mₑ": 4.7, "electron_masses_by_direction_mₑ": {"in the ab plane": 6.8, "along c": 2.9}, "electron_density_of_states_mass_mₑ": 4.0, "effective_density_of_conduction_states_at_300_K_per_cm3": 2e+20, "conduction_bottom_at": "zone-boundary point k = (0, 0, 1)", "distance_to_the_next_conduction_band_of_its_spin_eV": 0.1, "hole_mass_mₑ": 18, "hole_masses_by_direction_mₑ": {"in the ab plane": 12, "along c": "over 50"}, "hole_density_of_states_mass_mₑ": 14, "effective_density_of_valence_states_at_300_K_per_cm3": 1.3e+21, "valence_top_at": "zone-boundary point k = (0.5, 0.5, 0)", "distance_to_the_next_valence_band_of_its_spin_eV": 0.0}, "ground_state": {"method": "r²SCAN+U", "program": "dft", "energy_above_hull_meV_per_atom": 24, "magnetic_order": "antiferromagnetic"}, "notes_on_the_results": {"notes": ["Holes, whose edge lies at the zone-boundary point k = (0.5, 0.5, 0): 12.3 mₑ in the ab plane and 260 along c, with a harmonic mean of 18.1. Their density-of-states mass, with all bands and valleys, is 14.1 mₑ. At the edge's own wavevector, the next band of its spin lies 0.09 eV lower. Among the states within 0.1 eV of the edge, that vertical distance falls to zero."], "on_the_method": {"known_error": "We have no test on magnets or on bands as narrow as its electrons' and holes', whose masses depend strongly on the functional and the U, and whose real carriers often hop as small polarons."}}, "run_times": {"this_property": ["r²SCAN+U single point with band energies, 6 runs (16 atoms, 200 k-points, spin-polarised): from 14 s (bands at 1 k-point) to 2.1 min (bands at 320 k-points) on 16 vCPUs (Intel Xeon), summing to 6.1 min.", "BoltzTraP2, band interpolation and Boltzmann transport (16 atoms, 10 bands, 131 irreducible k-points): 8 s on 4 vCPUs (Intel Xeon).", "Together these used 98 vCPU-minutes."]}}